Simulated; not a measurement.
{"material": "amorphous SiO₂/largely crystalline HfO₂ with an oxide layer of 50% Hg and 50% Zr", "family": "dipole layers between amorphous silica and largely crystalline hafnia", "design": {"dopant": "Zr", "codopant": "Hg", "share": 50}, "added_cations_1e14_per_cm2": {"Hg": 3.63, "Zr": 3.63}, "method": "Learned potentials made this structure. NEP89 quenched the two films, and PET-MAD relaxed them, and then, with every mass set to 25 u, melted the middle of the stack at 5000 K, held it at 3200 K for 4.5 ps, cooled it to 1400 K in 9 ps and then to 100 K, and relaxed it. r²SCAN at 500 eV (PAW, Γ point, dipole correction) then relaxed it for up to 12 steps, towards 0.12 eV/Å. Atoms tagged 0 stayed where the potentials put them, and those tagged 2 moved as one body. The undoped stacks' and crystalline oxides' values were calculated beforehand in the DFT code, with the same PAW files. A threshold shift is the vacuum step of a blank, which is the same stack with a layer of HfO₂, less this stack's.", "check_against_measurements": "This method missed its check: for six elements, differences between mean shifts were 0.32 V off, where 0.25 was allowed and predicting no change gives 0.44. That supports a large change's direction, and not its size. The other quantities are unchecked. No measured shift was compared for Hg. No measured shift was compared for Zr.", "limits": "There is no silicon channel, gate metal or fixed charge, and the layer was put at the interface by hand. The potentials have no explicit long-range electrostatics. PET-MAD's energies favour large dipoles more than r²SCAN's do, so it probably exaggerates differences between layers. The slab's free faces can set its gap. The melt's height is fixed by an assumed volume for each oxide, which the added thickness mostly repeats.", "note": "This is one small glass. Its step scatters from glass to glass by 0.6 to 1.2 V, depending on the layer, so only the mean of many is a prediction. A state's shares are as the DFT code divides it among the atoms, and another division would give other shares.", "zero_of_the_shifts": "The blank only adds HfO₂ to HfO₂, which should shift nothing, yet its vacuum step lies 0.26 ± 0.05 V from that of the stack with no layer, for an unknown cause. So the zero of these shifts is unsure by about that much, and those from the blank were mostly more negative than the measured ones.", "r2SCAN": {"vacuum_step_hafnia_less_silica_eV": 0.162, "slab_gap_eV": 2.61, "highest_filled_state_shares": {"O": 0.95, "Si": 0.0, "Hf": 0.05, "Hg": 0.0, "Zr": 0.0}, "lowest_empty_state_shares": {"O": 0.54, "Si": 0.03, "Hf": 0.01, "Hg": 0.39, "Zr": 0.03}, "threshold_shift_V": -1.687, "largest_force_left_eV_per_angstrom": 0.048, "dopants": {"Hg": {"effective_coordination_number": 2.23, "oxygen_bond_angstrom": 2.055, "share_of_its_oxygens_on_Si": 0.5, "share_of_its_oxygens_on_Hf": 0.38}, "Zr": {"effective_coordination_number": 5.49, "oxygen_bond_angstrom": 2.084, "share_of_its_oxygens_on_Si": 0.48, "share_of_its_oxygens_on_Hf": 0.57}}, "Si_O_Si_bridges": 41, "oxygens_on_one_Si": 14, "O_O_bonds": 0}, "structure_from_the_learned_potentials": {"cell_angstrom": [10.5, 10.5, 29.0], "elements": "O Si Si O O O Si O O O O Si O Si Si O Si Si O O O Si Si O O O O O O O O O Si O O O Si Si O O O Si O O O O Si O Si O Si O O O O Si O O Si Si O O Si Si O O Si O Si O O O Hf O O Hf O O Hf O O O Hf Hf Hf O O Hf O O Hf O O Hf O O O Hf O O O O O O Hf Hf O O O O O O O O O O O Hf Hf O O O O O O Hf Hf O O Hf O O Hf Hf Hf O O O O Hf O Hf Hf Hf Hg O O O O O Hg O O Zr Hg Zr Zr O Zr O O O Hg O", "tags": "11011110011110101111101110110111100101000000001100000110011111001001000012212211222112212211122211111112211121121222122111212212221122222111122111111111111111111111", "positions_angstrom": [[1.563, 2.792, 9.651], [2.366, 8.408, 9.141], [0.545, 3.571, 8.738], [10.125, 1.327, 12.745], [10.011, 4.246, 9.927], [3.9, 7.532, 16.433], [1.088, 0.633, 12.907], [4.433, 6.752, 5.152], [5.133, 9.379, 5.647], [10.368, 7.185, 12.074], [4.852, 5.467, 9.395], [8.545, 4.219, 10.65], [9.777, 9.145, 10.54], [8.955, 9.348, 6.788], [6.84, 7.813, 14.957], [5.259, 4.156, 5.207], [0.498, 8.57, 11.53], [5.685, 0.085, 16.315], [0.754, 9.533, 12.763], [3.59, 1.354, 9.461], [2.803, 6.945, 14.122], [8.358, 6.497, 8.042], [6.351, 10.054, 11.615], [4.99, 3.487, 13.692], [2.068, 1.143, 11.69], [4.256, 7.725, 7.589], [8.672, 6.67, 9.631], [8.392, 2.958, 11.698], [6.817, 6.023, 7.965], [5.676, 8.646, 18.265], [1.106, 0.258, 9.42], [5.2, 10.078, 12.737], [4.644, 0.144, 9.195], [9.848, 2.943, 7.764], [9.446, 10.3, 8.002], [7.747, 7.726, 13.579], [4.066, 5.213, 5.585], [2.114, 1.355, 10.094], [5.896, 3.523, 7.618], [5.955, 1.586, 5.692], [10.474, 4.151, 5.475], [6.244, 3.152, 6.072], [1.408, 8.662, 7.825], [2.59, 8.597, 5.584], [10.284, 9.016, 5.862], [8.441, 7.936, 7.362], [4.037, 6.57, 15.158], [9.298, 1.163, 10.203], [6.064, 0.06, 6.306], [7.864, 3.404, 5.885], [1.165, 8.214, 6.292], [2.559, 4.74, 5.138], [1.379, 4.453, 7.641], [7.672, 0.405, 12.14], [3.67, 9.353, 9.314], [1.242, 4.994, 6.089], [0.971, 6.608, 6.121], [2.578, 6.776, 9.17], [8.86, 1.419, 11.747], [10.013, 10.432, 9.479], [5.805, 0.308, 10.287], [7.217, 4.121, 9.726], [9.262, 3.897, 6.55], [3.867, 6.323, 8.378], [6.794, 8.584, 11.119], [5.434, 0.229, 7.806], [4.122, 8.143, 5.991], [8.175, 5.36, 11.831], [6.134, 4.733, 8.679], [9.126, 5.378, 7.191], [7.634, 10.082, 6.149], [3.843, 5.244, 7.184], [2.183, 10.494, 19.816], [5.581, 7.71, 22.046], [5.579, 10.433, 21.852], [1.694, 3.93, 15.762], [9.08, 7.709, 22.044], [7.332, 5.223, 23.807], [8.66, 5.203, 16.392], [7.125, 4.285, 15.484], [9.083, 10.433, 21.853], [0.33, 2.783, 23.857], [9.08, 3.93, 23.434], [9.071, 4.976, 19.77], [0.308, 2.449, 18.372], [3.829, 5.224, 23.807], [9.078, 2.459, 22.044], [4.041, 7.411, 18.408], [3.829, 8.032, 23.859], [7.33, 2.782, 23.862], [9.112, 10.233, 19.712], [9.116, 1.177, 18.264], [0.677, 2.265, 16.277], [9.082, 9.18, 23.436], [0.331, 8.032, 23.858], [0.331, 10.474, 23.809], [0.236, 6.401, 20.157], [2.026, 5.024, 19.627], [7.34, 9.106, 20.04], [1.635, 3.924, 13.753], [7.5, 6.4, 20.196], [9.016, 8.798, 18.23], [5.994, 1.513, 15.58], [0.329, 5.224, 23.807], [2.081, 3.93, 23.433], [7.366, 7.61, 18.571], [6.175, 0.547, 17.871], [1.084, 9.169, 16.976], [7.33, 10.472, 23.809], [5.68, 6.119, 18.299], [3.652, 3.868, 19.685], [9.082, 5.183, 21.849], [3.87, 6.325, 20.195], [2.081, 10.432, 21.852], [5.581, 5.184, 21.851], [5.581, 2.459, 22.046], [7.251, 1.106, 20.162], [5.581, 3.93, 23.434], [7.33, 6.595, 22.333], [3.301, 2.531, 15.959], [5.748, 3.4, 17.88], [7.313, 3.792, 19.931], [2.081, 2.458, 22.044], [8.921, 3.728, 17.886], [3.83, 2.783, 23.86], [3.83, 1.343, 22.335], [5.402, 4.724, 19.714], [7.331, 8.031, 23.861], [2.079, 5.184, 21.851], [2.081, 9.18, 23.435], [1.54, 4.108, 17.845], [7.622, 7.068, 16.213], [0.329, 6.594, 22.333], [5.581, 9.18, 23.436], [0.329, 1.344, 22.334], [2.08, 7.71, 22.042], [3.83, 10.474, 23.81], [3.584, 9.094, 19.466], [1.848, 0.694, 14.281], [0.299, 7.746, 18.432], [0.248, 3.814, 19.934], [7.329, 1.344, 22.335], [3.83, 6.595, 22.333], [5.561, 10.165, 19.687], [6.668, 4.509, 13.094], [2.064, 6.687, 18.306], [4.076, 10.372, 16.346], [1.772, 8.484, 10.631], [9.154, 6.274, 18.13], [6.439, 9.316, 15.547], [0.857, 5.519, 12.931], [10.419, 5.168, 15.608], [1.915, 1.15, 18.218], [5.224, 3.419, 15.915], [1.69, 8.136, 15.369], [8.274, 7.401, 11.574], [7.368, 2.308, 18.505], [5.524, 6.875, 14.53], [2.29, 0.785, 16.24], [0.316, 1.144, 20.206], [3.818, 5.029, 15.682], [3.947, 0.974, 20.246], [4.953, 1.528, 13.187], [0.516, 9.159, 19.774]]}, "structure_after_r2SCAN": {"cell_angstrom": [10.5, 10.5, 29.0], "elements": "O Si Si O O O Si O O O O Si O Si Si O Si Si O O O Si Si O O O O O O O O O Si O O O Si Si O O O Si O O O O Si O Si O Si O O O O Si O O Si Si O O Si Si O O Si O Si O O O Hf O O Hf O O Hf O O O Hf Hf Hf O O Hf O O Hf O O Hf O O O Hf O O O O O O Hf Hf O O O O O O O O O O O Hf Hf O O O O O O Hf Hf O O Hf O O Hf Hf Hf O O O O Hf O Hf Hf Hf Hg O O O O O Hg O O Zr Hg Zr Zr O Zr O O O Hg O", "tags": "11011110011110101111101110110111100101000000001100000110011111001001000012212211222112212211122211111112211121121222122111212212221122222111122111111111111111111111", "positions_angstrom": [[1.576, 2.819, 9.65], [2.393, 8.432, 9.131], [0.545, 3.571, 8.738], [10.202, 1.412, 12.711], [10.035, 4.294, 9.89], [4.122, 7.718, 16.316], [1.159, 0.708, 12.884], [4.433, 6.752, 5.152], [5.133, 9.379, 5.647], [10.435, 7.252, 12.037], [4.852, 5.469, 9.388], [8.578, 4.307, 10.628], [9.834, 9.211, 10.537], [8.955, 9.348, 6.788], [7.006, 7.992, 14.884], [5.259, 4.156, 5.207], [0.56, 8.644, 11.532], [5.888, 0.272, 16.229], [0.801, 9.611, 12.761], [3.609, 1.386, 9.395], [2.975, 7.092, 14.036], [8.358, 6.497, 8.042], [6.418, 10.131, 11.595], [5.081, 3.582, 13.642], [2.122, 1.145, 11.631], [4.256, 7.725, 7.589], [8.715, 6.667, 9.607], [8.464, 3.043, 11.674], [6.817, 6.023, 7.965], [5.903, 8.86, 18.155], [1.141, 0.296, 9.346], [5.286, 10.155, 12.734], [4.664, 0.171, 9.2], [9.848, 2.943, 7.764], [9.446, 10.3, 8.002], [7.914, 7.915, 13.502], [4.066, 5.213, 5.585], [2.145, 1.38, 10.047], [5.896, 3.523, 7.618], [5.955, 1.586, 5.692], [10.474, 4.151, 5.475], [6.244, 3.152, 6.072], [1.408, 8.662, 7.825], [2.59, 8.597, 5.584], [10.284, 9.016, 5.862], [8.441, 7.936, 7.362], [4.228, 6.739, 15.056], [9.368, 1.237, 10.174], [6.064, 0.06, 6.306], [7.864, 3.404, 5.885], [1.165, 8.214, 6.292], [2.559, 4.74, 5.138], [1.379, 4.453, 7.641], [7.742, 0.49, 12.093], [3.702, 9.373, 9.299], [1.242, 4.994, 6.089], [0.971, 6.608, 6.121], [2.587, 6.796, 9.174], [8.932, 1.508, 11.721], [10.051, 10.483, 9.46], [5.822, 0.377, 10.28], [7.234, 4.153, 9.724], [9.262, 3.897, 6.55], [3.867, 6.323, 8.378], [6.867, 8.672, 11.063], [5.434, 0.229, 7.806], [4.122, 8.143, 5.991], [8.231, 5.456, 11.801], [6.134, 4.733, 8.679], [9.126, 5.378, 7.191], [7.634, 10.082, 6.149], [3.843, 5.244, 7.184], [2.43, 10.719, 19.715], [5.821, 7.943, 21.928], [5.82, 10.667, 21.735], [1.902, 4.082, 15.669], [9.321, 7.943, 21.927], [7.573, 5.457, 23.689], [8.862, 5.387, 16.29], [7.293, 4.467, 15.413], [9.323, 10.666, 21.735], [0.57, 3.016, 23.739], [9.321, 4.164, 23.316], [9.292, 5.199, 19.664], [0.53, 2.661, 18.282], [4.07, 5.458, 23.69], [9.319, 2.692, 21.927], [4.277, 7.628, 18.297], [4.07, 8.266, 23.742], [7.57, 3.015, 23.745], [9.35, 10.452, 19.602], [9.346, 1.395, 18.162], [0.875, 2.44, 16.189], [9.322, 9.413, 23.318], [0.571, 8.265, 23.741], [0.572, 10.708, 23.692], [0.458, 6.642, 20.032], [2.254, 5.257, 19.513], [7.576, 9.33, 19.914], [1.818, 4.048, 13.649], [7.742, 6.626, 20.076], [9.258, 9.016, 18.12], [6.186, 1.685, 15.461], [0.57, 5.458, 23.69], [2.321, 4.163, 23.316], [7.598, 7.835, 18.458], [6.423, 0.745, 17.756], [1.336, 9.424, 16.844], [7.571, 10.706, 23.692], [5.913, 6.324, 18.191], [3.866, 4.1, 19.563], [9.322, 5.417, 21.732], [4.104, 6.548, 20.071], [2.322, 10.666, 21.735], [5.821, 5.417, 21.734], [5.821, 2.692, 21.929], [7.485, 1.331, 20.047], [5.821, 4.164, 23.316], [7.57, 6.828, 22.216], [3.483, 2.689, 15.846], [5.935, 3.572, 17.801], [7.543, 4.015, 19.816], [2.321, 2.692, 21.927], [9.139, 3.935, 17.772], [4.071, 3.016, 23.742], [4.07, 1.577, 22.218], [5.625, 4.944, 19.616], [7.571, 8.265, 23.744], [2.32, 5.417, 21.733], [2.321, 9.413, 23.317], [1.749, 4.344, 17.711], [7.814, 7.259, 16.114], [0.57, 6.827, 22.215], [5.822, 9.414, 23.318], [0.569, 1.577, 22.217], [2.32, 7.944, 21.925], [4.071, 10.707, 23.693], [3.81, 9.316, 19.342], [1.97, 0.814, 14.22], [0.525, 7.954, 18.344], [0.48, 4.05, 19.819], [7.57, 1.578, 22.218], [4.07, 6.828, 22.216], [5.789, 10.382, 19.582], [6.757, 4.599, 13.069], [2.291, 6.924, 18.192], [4.28, 10.554, 16.275], [1.824, 8.554, 10.624], [9.382, 6.482, 18.0], [6.627, 9.5, 15.451], [0.956, 5.613, 12.869], [10.598, 5.331, 15.474], [2.155, 1.386, 18.121], [5.389, 3.574, 15.86], [1.901, 8.307, 15.278], [8.347, 7.494, 11.546], [7.596, 2.524, 18.404], [5.713, 7.042, 14.42], [2.465, 0.919, 16.176], [0.552, 1.373, 20.084], [4.021, 5.202, 15.58], [4.191, 1.197, 20.119], [5.048, 1.616, 13.171], [0.761, 9.391, 19.646]]}, "run_times": ["melt and quench of 2 cells with the learned potential PET-MAD, 64 runs (164 atoms): 2,432 to 6,068 s each on 4 vCPUs (AMD EPYC, Intel Xeon).", "r²SCAN relaxation, 117 runs (164 atoms): 139 to 2,108 s each on 16 vCPUs (AMD EPYC, Intel Xeon).", "HSE06 single point, 2 runs (164 atoms): 415 to 482 s each on 16 vCPUs (AMD EPYC)."]}